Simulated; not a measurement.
{"formula": "InZr4S8", "space_group": "F-43m", "property": "band gap", "method": {"name": "HSE06, without phonons or spin–orbit coupling", "program": "dft", "known_error": "In our tests HSE06 left no gap in two magnets that are measured to have one of about 1 eV or more."}, "notes": ["The calculation keeps the crystal's symmetry, so it could miss a gap that needs orbitals or charges to order, or atoms to pair."], "caution": "The crystal's structure or ground state is in some doubt; see the notes after the results.", "structure": {"cell": {"a": 10.64}, "sites": [["In", "4a", 0, 0, 0], ["Zr", "16e", 0.3844, 0.3844, 0.3844], ["S", "16e", 0.135, 0.135, 0.135], ["S", "16e", 0.6225, 0.6225, 0.6225]], "relaxed_in": "r²SCAN", "starting_structure": "a calculated one from the Alexandria database"}, "values": {"band_gap_eV": 0.0, "sizes_of_the_largest_moments_within_atomic_spheres_μB": {"Zr": 0.22}}, "ground_state": {"method": "r²SCAN", "program": "dft", "energy_above_hull_meV_per_atom": 45, "band_gap_eV": 0.0, "magnetic_order": "antiferromagnetic"}, "notes_on_the_results": {"notes": ["The remaining notes are on the crystal's structure and ground state.", "Another structure of this formula, one from Alexandria in space group R-3m, lies 41 meV per atom below the crystal.", "Only some starts reach its moments, and DFT often gives such a metal moments that the real one lacks, so this one's may not be real."]}, "run_times": {"this_property": ["HSE06 single point with band energies (26 atoms, 32 k-points, bands at 6 k-points, spin-polarised): 1.8 min on 32 vCPUs (Intel Xeon)."]}}